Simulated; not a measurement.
{"formula": "Ir2MoSi", "space_group": "P4/mmm", "property": "Bader charges", "method": {"name": "r²SCAN, with Bader's analysis of the density", "program": "our DFT code", "known_error": "In our tests on over 100 crystals, our DFT code's and VASP's mean charges of an element differed by 0.01 e in the median, and by about 0.3 e at most, in perchlorates, where our DFT code's match a calculation with all the electrons."}, "notes": ["A Bader charge is not an oxidation state: in a salt it's usually smaller, and in an alloy it also counts how the atoms share the space.", "Our own script averages the atoms' charges, and gives any maximum of the density on a bond between two like atoms of a non-metal or metalloid to those atoms.", "Electrons between the atoms, as in an electride, count as an atom's unless the density has a maximum there.", "The values leave out spin–orbit coupling."], "caution": "The crystal's structure or ground state is in some doubt; see the notes after the results.", "structure": {"cell": {"a": 2.811, "c": 7.011}, "sites": [["Ir", "2g", 0, 0, 0.2894], ["Mo", "1c", 0.5, 0.5, 0], ["Si", "1d", 0.5, 0.5, 0.5]], "relaxed_in": "r²SCAN", "starting_structure": "a calculated one from the Alexandria database"}, "values": {"mean_charges_e": {"Ir": -1.2, "Mo": 0.83, "Si": 1.56}, "mean_basin_volumes_Å3": {"Ir": 17.4, "Mo": 13.6, "Si": 7.0}}, "ground_state": {"method": "r²SCAN", "program": "our DFT code", "energy_above_hull_meV_per_atom": 75, "magnetic_order": "antiferromagnetic"}, "notes_on_the_results": {"notes": ["The remaining notes are on the crystal's structure and ground state.", "Only some starts reach its moments, and DFT often gives such a metal moments that the real one lacks, so this one's may not be real."]}, "run_times": {"this_property": ["Our DFT code, r²SCAN single point with Bader charges (8 atoms, 810 k-points, spin-polarised): 39 s on 4 vCPUs (AMD EPYC)."]}}